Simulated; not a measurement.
{"material": "Ti₃Pt₅ on 3C-SiC(001)", "family": "contacts to silicon carbide", "design": {"semiconductor": "3C-SiC", "face": "(001)", "contact": "Ti3Pt5"}, "name": "Ti₃Pt₅ on 3C-SiC(001)", "semiconductor": "3C-SiC", "semiconductor_face": "(001)", "contact": "Ti3Pt5", "contact_structure": "relaxed from COD 1522192", "contact_space_group": "Ibam", "spin": "none, so any magnetic order is left out", "terminating_element": null, "segregated_element": null, "method": "Periodic cells of alternating semiconductor and contact, each with two interfaces and its own orientation of the contact, which takes the strain. The learned potential PET-MAD chose each cell's endings and arrangement. Our DFT code then relaxed all but the semiconductor's middle in r²SCAN (PAW, 480 eV). A barrier joins r²SCAN's Fermi level to the bulk's HSE06 band edges through the electrostatic potential in that middle, with spin–orbit coupling in the valence edge. It and the interface energy are means of the cell's two interfaces. The interface energy is against the bulk semiconductor and the strained contact, whose strain energy is the learned potential's, at the chemical potentials given, which are in the middle of any range that is left free, and against the pure element for any added atoms. That with no reservoir has each cell at the potentials that favour it least, of those that the two crystals allow. A relaxation has settled once its forces are under 0.12 eV/Å and the next step promises under 0.03 eV, or once they are under 0.35 eV/Å and two steps have gained under 0.03 eV.", "check_against_measurements": {"summary": "This method failed its comparison with measurements on such contacts. Against 8 published barriers of cleanly laid or reacted contacts on bare 6H-SiC, it was 0.39 eV off (root mean square), and 0.18 eV too high on average. Seven more, on oxygen-covered 3C-SiC, were 0.71 eV too low. Over all 15, the difference between two contacts was 0.51 eV off, which is worse than the 0.41 eV of predicting none, and had the right sign in only 12 of 23 pairs that differ by 0.2 eV or more. Most compounds, and interface energies, are unchecked. The calculated gaps are 0.11 to 0.14 eV under the measured ones in Hara's thesis (Kyoto University). So these values are this method's, and aren't known to be a real contact's.", "properties": {}}, "notes": ["with one cell, the barrier is that of the arrangement found, and another search could give a different one", "every interface is clean and at 0 K; the search lets the outer 3 to 4 Å of each crystal mix, which for a reactive metal can take up most or all of the contact, as that may be only 11 Å thick", "the search is short and can miss the lowest arrangement, and the barriers have no image lowering or band bending", "the k-mesh is shifted to leave out the zone's centre, so states at a band's very edge aren't sampled; a negative barrier means that the Fermi level lies in the band, and its size is rough", "VASP supplied the band edges' small steps from the k-mesh to the true extrema, and the spin–orbit shift"], "electron_barrier_eV": 0.65, "hole_barrier_eV": 1.57, "hse06_band_gap_eV": 2.22, "interface_energy_J_per_m2": 1.03, "interface_energy_with_no_reservoir_J_per_m2": 1.67, "values_are": "means over the cells", "cells_without_a_result": 0, "barrier_standard_error_eV": 0.27, "barrier_standard_error_is": "from the 0.27 eV by which such a contact's cells usually scatter", "chemical_potentials_against_the_elements_eV": {"Si": -0.36, "C": -0.36, "Ti": -1.37, "Pt": -0.82}, "cells": [{"contact_face": "(112)", "contact_strains_percent": [4.0, -6.9], "area_angstrom2": 75.8, "formula": "C80Pt44Si88Ti24", "electron_barrier_eV": 0.65, "hole_barrier_eV": 1.57, "interface_energy_J_per_m2": 1.03, "k_mesh": [4, 2, 1], "largest_force_eV_per_angstrom": 0.143, "relaxation_settled": true, "thickest_mixed_layer_angstrom": 0.0, "contact_atoms": 68, "contact_atoms_over_3.6_angstrom_from_the_semiconductors": 45, "structure_from_the_learned_potential": {"lattice_angstrom": [[-3.079, 6.157, 0.0], [-9.236, -6.157, 0.0], [-2.551, -1.543, 37.936]], "species": ["Ti", "Pt", "Pt", "Pt", "Ti", "Ti", "Ti", "Ti", "Ti", "Pt", "Pt", "Pt", "Pt", "Pt", "Pt", "Pt", "Si", "Si", "Si", "Si", "Si", "Si", "Si", "Si", "C", "C", "C", "C", "C", "C", "C", "C", "Si", "Si", "Si", "Si", "Si", "Si", "Si", "Si", "C", "C", "C", "C", "C", "C", "C", "C", "Si", "Si", "Si", "Si", "Si", "Si", "Si", "Si", "C", "C", "C", "C", "C", "C", "C", "C", "Si", "Si", "Si", "Si", "Si", "Si", "Si", "Si", "C", "C", "C", "C", "C", "C", "C", "C", "Si", "Si", "Si", "Si", "Si", "Si", "Si", "Si", "C", "C", "C", "C", "C", "C", "C", "C", "Si", "Si", "Si", "Si", "Si", "Si", "Si", "Si", "C", "C", "C", "C", "C", "C", "C", "C", "Si", "Si", "Si", "Si", "Si", "Si", "Si", "Si", "C", "C", "C", "C", "C", "C", "C", "C", "Si", "Si", "Si", "Si", "Si", "Si", "Si", "Si", "C", "C", "C", "C", "C", "C", "C", "C", "Si", "Si", "Si", "Si", "Si", "Si", "Si", "Si", "C", "C", "C", "C", "C", "C", "C", "C", "Si", "Si", "Si", "Si", "Si", "Si", "Si", "Si", "C", "C", "C", "C", "C", "C", "C", "C", "Si", "Si", "Si", "Si", "Si", "Si", "Si", "Si", "Pt", "Pt", "Pt", "Pt", "Pt", "Pt", "Pt", "Ti", "Ti", "Ti", "Ti", "Ti", "Pt", "Pt", "Pt", "Ti", "Pt", "Pt", "Pt", "Pt", "Ti", "Pt", "Pt", "Pt", "Ti", "Ti", "Ti", "Ti", "Pt", "Pt", "Pt", "Ti", "Pt", "Pt", "Pt", "Pt", "Ti", "Pt", "Pt", "Pt", "Ti", "Ti", "Ti", "Ti", "Pt", "Pt", "Pt", "Ti", "Pt", "Pt", "Pt", "Pt"], "cartesian_positions_angstrom": [[-8.023, -3.615, -14.398], [-11.081, -0.078, -14.26], [-10.736, -3.281, -14.225], [-4.52, 0.062, -13.781], [-4.577, -2.79, -13.418], [-1.326, 0.265, -13.654], [-7.227, 0.133, -13.44], [-4.216, 3.342, -13.732], [-9.551, -1.558, -12.583], [-9.414, 1.27, -12.303], [-2.831, -1.342, -12.148], [-6.765, -2.022, -12.229], [-2.974, 1.648, -12.072], [-5.878, 1.868, -12.179], [-9.207, -4.359, -12.073], [-2.962, 4.773, -12.057], [-4.713, -1.563, -10.575], [-7.692, 1.53, -10.563], [-1.496, 1.599, -10.276], [-4.528, 4.629, -10.298], [-4.55, 1.545, -10.314], [-7.965, -1.559, -10.316], [-7.677, -4.631, -10.324], [-10.608, -1.534, -10.244], [-4.644, -3.083, -9.387], [-4.64, -0.045, -9.34], [-1.516, 0.017, -9.225], [-7.708, 0.034, -9.33], [-4.59, 3.088, -9.231], [-1.53, 3.088, -9.163], [-7.716, -3.093, -9.225], [-10.769, 0.025, -9.201], [-6.188, 3.077, -8.228], [-3.098, -0.019, -8.198], [-6.173, -0.003, -8.231], [-6.143, -3.068, -8.211], [0.01, 0.01, -8.126], [-3.075, 3.082, -8.121], [-9.209, 0.035, -8.161], [-9.223, -3.087, -8.108], [-6.168, 1.538, -7.125], [-3.094, -1.552, -7.111], [-3.095, 1.518, -7.085], [-6.153, -1.529, -7.114], [-3.08, 4.623, -7.053], [-9.218, -1.518, -7.07], [-9.222, 1.566, -7.084], [-9.233, -4.621, -7.038], [-4.635, 1.533, -6.004], [-4.633, 4.612, -5.992], [-4.624, -1.536, -6.005], [-10.765, -1.531, -5.979], [-7.69, 1.548, -5.998], [-7.68, -1.529, -5.992], [-1.551, 1.53, -5.98], [-7.681, -4.608, -5.978], [-4.625, 3.072, -4.907], [-1.547, -0.006, -4.898], [-10.778, -3.079, -4.9], [-10.77, 0.006, -4.894], [-7.691, -3.069, -4.898], [-7.69, 0.009, -4.903], [-4.615, -3.072, -4.905], [-4.623, -0.0, -4.907], [-3.079, 0.0, -3.81], [-3.079, 3.079, -3.81], [-9.236, -6.157, -3.81], [-9.236, -3.079, -3.81], [-9.236, 0.0, -3.81], [-6.157, -3.079, -3.81], [-6.157, 0.0, -3.81], [-6.157, 3.079, -3.81], [-3.079, 1.539, -2.721], [-3.079, 4.618, -2.721], [-9.236, -4.618, -2.721], [-9.236, -1.539, -2.721], [-9.236, 1.539, -2.721], [-6.157, -1.539, -2.721], [-6.157, 1.539, -2.721], [-3.079, -1.539, -2.721], [-4.618, 4.618, -1.633], [-1.539, 1.539, -1.633], [-10.775, -1.539, -1.633], [-7.696, -4.618, -1.633], [-7.696, -1.539, -1.633], [-7.696, 1.539, -1.633], [-4.618, -1.539, -1.633], [-4.618, 1.539, -1.633], [-1.539, 0.0, -0.544], [-10.775, -3.079, -0.544], [-10.775, 0.0, -0.544], [-7.696, -3.079, -0.544], [-7.696, 0.0, -0.544], [-4.618, -3.079, -0.544], [-4.618, 0.0, -0.544], [-4.618, 3.079, -0.544], [-3.079, 3.079, 0.544], [-9.236, -6.157, 0.544], [-9.236, -3.079, 0.544], [-9.236, 0.0, 0.544], [-6.157, -3.079, 0.544], [-6.157, 0.0, 0.544], [-6.157, 3.079, 0.544], [-3.079, 0.0, 0.544], [-3.079, 4.618, 1.633], [-9.236, -4.618, 1.633], [-9.236, -1.539, 1.633], [-9.236, 1.539, 1.633], [-6.157, -1.539, 1.633], [-6.157, 1.539, 1.633], [-3.079, -1.539, 1.633], [-3.079, 1.539, 1.633], [-1.539, 1.539, 2.721], [-10.775, -1.539, 2.721], [-7.696, -4.618, 2.721], [-7.696, -1.539, 2.721], [-7.696, 1.539, 2.721], [-4.618, -1.539, 2.721], [-4.618, 1.539, 2.721], [-4.618, 4.618, 2.721], [-10.775, -3.079, 3.81], [-10.775, 0.0, 3.81], [-7.696, -3.079, 3.81], [-7.696, 0.0, 3.81], [-4.618, -3.079, 3.81], [-4.618, 0.0, 3.81], [-4.618, 3.079, 3.81], [-1.539, 0.0, 3.81], [-9.233, -6.158, 4.9], [-9.233, -3.081, 4.9], [-9.234, -0.001, 4.899], [-6.158, -3.08, 4.899], [-6.159, -0.004, 4.898], [-6.159, 3.076, 4.899], [-3.08, -0.002, 4.898], [-3.077, 3.08, 4.899], [-6.16, 1.534, 5.986], [-3.081, 1.538, 5.985], [-9.227, -4.62, 5.99], [-9.237, 1.537, 5.988], [-3.082, -1.542, 5.99], [-6.163, -1.542, 5.994], [-3.072, 4.618, 5.995], [-9.228, -1.54, 5.993], [-1.536, 1.534, 7.063], [-4.625, -1.542, 7.078], [-4.618, 4.608, 7.075], [-4.623, 1.533, 7.075], [-7.7, 1.531, 7.074], [-10.762, -1.535, 7.082], [-7.689, -4.618, 7.087], [-7.695, -1.544, 7.095], [-10.768, -3.088, 8.151], [-1.537, -0.004, 8.15], [-7.706, 3.069, 8.158], [-4.636, -0.001, 8.172], [-4.623, 3.066, 8.169], [-10.757, 0.008, 8.189], [-7.695, 0.0, 8.188], [-7.691, -3.088, 8.199], [-3.08, -0.003, 9.229], [-3.083, 6.147, 9.241], [-3.061, 3.058, 9.236], [-6.181, 3.06, 9.247], [-9.254, -3.096, 9.261], [-6.132, -3.086, 9.276], [-6.166, 0.016, 9.288], [-9.215, 0.013, 9.295], [-3.099, -1.542, 10.291], [-3.07, 1.52, 10.326], [-3.064, 4.607, 10.309], [-9.259, -4.646, 10.351], [-6.151, -1.545, 10.367], [-9.253, -1.556, 10.35], [-6.18, 1.551, 10.392], [-9.174, 1.568, 10.418], [-4.622, 4.4, 11.342], [-1.568, 1.412, 11.474], [-7.692, -4.611, 11.39], [-7.709, -1.636, 11.419], [-4.602, -1.419, 11.431], [-4.608, 1.702, 11.436], [-10.802, -1.508, 11.457], [-7.633, 1.595, 11.655], [-1.805, 3.047, 13.153], [-1.865, -0.366, 13.176], [-7.75, -0.257, 13.255], [-10.651, 0.112, 13.199], [-7.113, 3.518, 13.314], [-7.883, -3.168, 13.276], [-4.588, 0.193, 13.298], [-4.358, 3.091, 13.653], [-9.521, -1.746, 14.716], [-9.534, -4.968, 14.447], [-6.453, 1.44, 14.748], [-6.089, -1.85, 14.648], [-9.06, 1.626, 14.83], [-3.0, 4.822, 15.153], [-2.82, 1.52, 15.23], [-2.677, -1.033, 15.604], [-7.76, -0.429, 16.087], [-4.89, 2.773, 16.476], [-7.97, -3.339, 16.197], [-4.984, -0.019, 16.4], [-10.345, 0.287, 16.764], [-4.496, -2.794, 16.43], [-10.517, -2.601, 16.982], [-0.682, 0.757, 16.953], [-6.809, 1.327, 17.924], [-6.418, -1.694, 17.903], [-3.507, 4.545, 17.825], [-3.042, 1.413, 17.946], [-6.294, -4.143, 18.57], [-2.999, -1.184, 18.188], [-8.893, -0.93, 18.607], [-8.931, -3.593, 18.794], [-4.891, 2.791, 19.295], [-11.36, 0.032, 19.409], [-5.075, -0.039, 19.53], [-2.122, 3.359, 19.687], [-4.368, -2.634, 20.076], [-0.825, 1.314, 20.964], [-7.599, 0.842, 20.39], [-7.065, -2.082, 20.413], [-4.008, 4.83, 20.999], [-3.481, 1.591, 21.126], [-6.999, -4.522, 21.13], [-9.549, -1.355, 21.159], [-3.382, -0.846, 21.815], [-8.71, -3.323, 22.813], [-5.832, 2.488, 21.91], [-6.025, -0.296, 22.115], [-8.291, -6.203, 22.786], [-5.318, -2.886, 22.668], [-2.171, 3.348, 22.545], [-8.623, 0.431, 22.953]]}, "structure_relaxed_in_r2scan": {"lattice_angstrom": [[-3.079, 6.157, 0.0], [-9.236, -6.157, 0.0], [-2.691, -1.439, 37.832]], "species": ["Ti", "Pt", "Pt", "Pt", "Ti", "Ti", "Ti", "Ti", "Ti", "Pt", "Pt", "Pt", "Pt", "Pt", "Pt", "Pt", "Si", "Si", "Si", "Si", "Si", "Si", "Si", "Si", "C", "C", "C", "C", "C", "C", "C", "C", "Si", "Si", "Si", "Si", "Si", "Si", "Si", "Si", "C", "C", "C", "C", "C", "C", "C", "C", "Si", "Si", "Si", "Si", "Si", "Si", "Si", "Si", "C", "C", "C", "C", "C", "C", "C", "C", "Si", "Si", "Si", "Si", "Si", "Si", "Si", "Si", "C", "C", "C", "C", "C", "C", "C", "C", "Si", "Si", "Si", "Si", "Si", "Si", "Si", "Si", "C", "C", "C", "C", "C", "C", "C", "C", "Si", "Si", "Si", "Si", "Si", "Si", "Si", "Si", "C", "C", "C", "C", "C", "C", "C", "C", "Si", "Si", "Si", "Si", "Si", "Si", "Si", "Si", "C", "C", "C", "C", "C", "C", "C", "C", "Si", "Si", "Si", "Si", "Si", "Si", "Si", "Si", "C", "C", "C", "C", "C", "C", "C", "C", "Si", "Si", "Si", "Si", "Si", "Si", "Si", "Si", "C", "C", "C", "C", "C", "C", "C", "C", "Si", "Si", "Si", "Si", "Si", "Si", "Si", "Si", "C", "C", "C", "C", "C", "C", "C", "C", "Si", "Si", "Si", "Si", "Si", "Si", "Si", "Si", "Pt", "Pt", "Pt", "Pt", "Pt", "Pt", "Pt", "Ti", "Ti", "Ti", "Ti", "Ti", "Pt", "Pt", "Pt", "Ti", "Pt", "Pt", "Pt", "Pt", "Ti", "Pt", "Pt", "Pt", "Ti", "Ti", "Ti", "Ti", "Pt", "Pt", "Pt", "Ti", "Pt", "Pt", "Pt", "Pt", "Ti", "Pt", "Pt", "Pt", "Ti", "Ti", "Ti", "Ti", "Pt", "Pt", "Pt", "Ti", "Pt", "Pt", "Pt", "Pt"], "cartesian_positions_angstrom": [[-8.019, -3.692, -14.421], [-11.053, -0.14, -14.278], [-10.764, -3.271, -14.175], [-4.574, -0.03, -13.782], [-4.525, -2.797, -13.402], [-1.252, 0.283, -13.73], [-7.238, 0.125, -13.457], [-4.146, 3.36, -13.649], [-9.511, -1.559, -12.566], [-9.506, 1.257, -12.293], [-2.773, -1.328, -12.18], [-6.655, -1.91, -12.203], [-2.97, 1.578, -12.1], [-5.884, 1.821, -12.176], [-9.25, -4.262, -12.094], [-2.944, 4.889, -12.047], [-4.687, -1.581, -10.566], [-7.731, 1.524, -10.554], [-1.501, 1.595, -10.27], [-4.512, 4.622, -10.296], [-4.54, 1.533, -10.305], [-7.961, -1.558, -10.32], [-7.728, -4.634, -10.316], [-10.622, -1.533, -10.23], [-4.647, -3.091, -9.376], [-4.634, -0.051, -9.333], [-1.519, 0.014, -9.22], [-7.721, 0.021, -9.318], [-4.589, 3.078, -9.23], [-1.532, 3.087, -9.155], [-7.721, -3.093, -9.226], [-10.774, 0.023, -9.187], [-6.19, 3.068, -8.226], [-3.099, -0.028, -8.19], [-6.176, -0.012, -8.229], [-6.149, -3.069, -8.209], [0.005, 0.005, -8.116], [-3.078, 3.077, -8.113], [-9.216, 0.036, -8.151], [-9.226, -3.091, -8.102], [-6.166, 1.531, -7.12], [-3.093, -1.561, -7.101], [-3.092, 1.512, -7.077], [-6.154, -1.535, -7.107], [-3.082, 4.619, -7.046], [-9.222, -1.522, -7.064], [-9.226, 1.566, -7.075], [-9.235, -4.623, -7.03], [-4.635, 1.53, -6.003], [-4.634, 4.611, -5.988], [-4.626, -1.54, -6.003], [-10.769, -1.535, -5.976], [-7.689, 1.544, -6.0], [-7.681, -1.531, -5.992], [-1.551, 1.527, -5.976], [-7.684, -4.609, -5.975], [-4.624, 3.071, -4.905], [-1.546, -0.008, -4.893], [-10.777, -3.082, -4.896], [-10.769, 0.004, -4.893], [-7.692, -3.069, -4.895], [-7.69, 0.007, -4.901], [-4.615, -3.077, -4.904], [-4.622, -0.004, -4.904], [-3.079, 0.0, -3.81], [-3.079, 3.079, -3.81], [-9.236, -6.157, -3.81], [-9.236, -3.079, -3.81], [-9.236, 0.0, -3.81], [-6.157, -3.079, -3.81], [-6.157, 0.0, -3.81], [-6.157, 3.079, -3.81], [-3.079, 1.539, -2.721], [-3.079, 4.618, -2.721], [-9.236, -4.618, -2.721], [-9.236, -1.539, -2.721], [-9.236, 1.539, -2.721], [-6.157, -1.539, -2.721], [-6.157, 1.539, -2.721], [-3.079, -1.539, -2.721], [-4.618, 4.618, -1.633], [-1.539, 1.539, -1.633], [-10.775, -1.539, -1.633], [-7.696, -4.618, -1.633], [-7.696, -1.539, -1.633], [-7.696, 1.539, -1.633], [-4.618, -1.539, -1.633], [-4.618, 1.539, -1.633], [-1.539, 0.0, -0.544], [-10.775, -3.079, -0.544], [-10.775, 0.0, -0.544], [-7.696, -3.079, -0.544], [-7.696, 0.0, -0.544], [-4.618, -3.079, -0.544], [-4.618, 0.0, -0.544], [-4.618, 3.079, -0.544], [-3.079, 3.079, 0.544], [-9.236, -6.157, 0.544], [-9.236, -3.079, 0.544], [-9.236, 0.0, 0.544], [-6.157, -3.079, 0.544], [-6.157, 0.0, 0.544], [-6.157, 3.079, 0.544], [-3.079, 0.0, 0.544], [-3.079, 4.618, 1.633], [-9.236, -4.618, 1.633], [-9.236, -1.539, 1.633], [-9.236, 1.539, 1.633], [-6.157, -1.539, 1.633], [-6.157, 1.539, 1.633], [-3.079, -1.539, 1.633], [-3.079, 1.539, 1.633], [-1.539, 1.539, 2.721], [-10.775, -1.539, 2.721], [-7.696, -4.618, 2.721], [-7.696, -1.539, 2.721], [-7.696, 1.539, 2.721], [-4.618, -1.539, 2.721], [-4.618, 1.539, 2.721], [-4.618, 4.618, 2.721], [-10.775, -3.079, 3.81], [-10.775, 0.0, 3.81], [-7.696, -3.079, 3.81], [-7.696, 0.0, 3.81], [-4.618, -3.079, 3.81], [-4.618, 0.0, 3.81], [-4.618, 3.079, 3.81], [-1.539, 0.0, 3.81], [-9.234, -6.157, 4.9], [-9.233, -3.074, 4.901], [-9.235, 0.002, 4.9], [-6.158, -3.077, 4.902], [-6.159, -0.0, 4.899], [-6.16, 3.078, 4.899], [-3.08, -0.003, 4.899], [-3.078, 3.079, 4.9], [-6.163, 1.538, 5.986], [-3.081, 1.537, 5.986], [-9.228, -4.615, 5.987], [-9.236, 1.539, 5.99], [-3.084, -1.542, 5.989], [-6.16, -1.537, 5.992], [-3.079, 4.619, 5.991], [-9.228, -1.534, 5.993], [-1.535, 1.535, 7.064], [-4.625, -1.538, 7.081], [-4.623, 4.611, 7.076], [-4.626, 1.537, 7.074], [-7.7, 1.536, 7.08], [-10.767, -1.532, 7.076], [-7.69, -4.613, 7.088], [-7.692, -1.534, 7.094], [-10.77, -3.081, 8.14], [-1.541, -0.003, 8.148], [-7.704, 3.074, 8.158], [-4.634, 0.004, 8.168], [-4.628, 3.069, 8.168], [-10.758, 0.008, 8.18], [-7.694, 0.008, 8.192], [-7.685, -3.074, 8.188], [-3.082, -0.001, 9.227], [-3.08, 6.14, 9.237], [-3.063, 3.063, 9.226], [-6.184, 3.074, 9.256], [-9.253, -3.085, 9.246], [-6.132, -3.07, 9.28], [-6.161, 0.025, 9.291], [-9.223, 0.016, 9.299], [-3.101, -1.528, 10.308], [-3.07, 1.525, 10.307], [-3.073, 4.595, 10.303], [-9.243, -4.637, 10.318], [-6.144, -1.527, 10.378], [-9.266, -1.553, 10.35], [-6.163, 1.562, 10.397], [-9.187, 1.579, 10.415], [-4.621, 4.436, 11.359], [-1.546, 1.4, 11.406], [-7.701, -4.603, 11.393], [-7.715, -1.619, 11.406], [-4.598, -1.414, 11.46], [-4.587, 1.698, 11.438], [-10.818, -1.543, 11.483], [-7.645, 1.589, 11.629], [-1.823, 2.923, 13.136], [-1.573, -0.261, 13.203], [-7.957, -0.255, 13.241], [-10.871, 0.133, 13.218], [-7.183, 3.489, 13.331], [-7.926, -3.136, 13.293], [-4.42, 0.209, 13.324], [-4.335, 3.092, 13.666], [-9.663, -1.698, 14.696], [-9.486, -4.833, 14.768], [-6.491, 1.336, 14.585], [-6.132, -1.794, 14.587], [-9.124, 1.618, 14.84], [-3.032, 4.823, 15.215], [-2.8, 1.567, 15.271], [-2.722, -0.979, 15.532], [-7.806, -0.407, 16.059], [-4.947, 2.759, 16.348], [-7.94, -3.251, 16.161], [-5.023, -0.023, 16.354], [-10.398, 0.326, 16.761], [-4.506, -2.762, 16.311], [-10.478, -2.551, 17.02], [-0.838, 0.732, 17.153], [-6.897, 1.362, 17.83], [-6.43, -1.648, 17.873], [-3.558, 4.489, 17.75], [-3.173, 1.466, 17.964], [-6.341, -4.085, 18.517], [-3.042, -1.077, 18.156], [-8.886, -0.864, 18.555], [-8.974, -3.54, 18.868], [-5.022, 2.833, 19.205], [-11.36, 0.039, 19.354], [-5.201, 0.008, 19.512], [-2.212, 3.362, 19.674], [-4.452, -2.581, 19.977], [-0.993, 1.235, 20.833], [-7.678, 0.894, 20.358], [-7.135, -2.016, 20.407], [-4.062, 4.792, 20.874], [-3.651, 1.694, 21.112], [-7.081, -4.452, 21.084], [-9.622, -1.292, 21.099], [-3.375, -0.723, 21.645], [-8.859, -3.307, 22.712], [-5.979, 2.566, 21.816], [-6.123, -0.21, 22.112], [-8.405, -6.1, 22.694], [-5.389, -2.777, 22.617], [-2.273, 3.414, 22.524], [-8.709, 0.51, 22.88]]}}], "notes_on_the_results": {"notes": ["the search could add or remove atoms at the chemical potentials given, as if from a reservoir, and the interface energy includes what that gained; had the two crystals been their only source, with pure elements left over, the same cells would give 1.67 J/m², or less if those elements reacted in turn"]}, "run_times": ["structure search with the learned potential PET-MAD (236 atoms): 925 s on 16 vCPUs (Intel Xeon).", "r²SCAN relaxation in our DFT code (236 atoms): 763 s on 16 vCPUs (AMD EPYC).", "r²SCAN single point in our DFT code (236 atoms): 1,180 s on 16 vCPUs (Intel Xeon)."]}